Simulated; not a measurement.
{"formula": "Cs3Cu2I5", "space_group": "Pnma", "property": "the gap in a hybrid made for molecules, with unscreened exchange at long range", "method": {"name": "a long-range corrected hybrid, starting from the crystal as relaxed in r²SCAN+rVV10", "program": "dft", "settings": {"hybrid": "CAM-B3LYP"}, "run_in": "CAM-B3LYP", "as_run": ["The DFT code calculated the crystal as relaxed in r²SCAN+rVV10, with no atom moved, in CAM-B3LYP, which has 19% exact exchange at short range and 65% at long range, with parameters fitted to molecules."], "in_general": "CAM-B3LYP (Yanai et al., 2004) and LC-ωPBE (Vydrov and Scuseria, 2006) lack a crystal's screening. Spin–orbit coupling and zero-point motion are left out. Allowing for those, in our tests CAM-B3LYP's gaps were 1 to 3 eV too wide in semiconductors and main-group oxides, and LC-ωPBE's 4 to 5, reaching 5 and 7 with partly filled d shells. CAM-B3LYP was within about 1 eV in alkali halides and alkaline-earth fluorides. The DFT code gives the levels and the moments. Our own scripts find the band edges, taking levels between the k-mesh's points from a like hybrid of shorter range.", "caveats": ["Spin–orbit coupling, which is left out, may narrow this gap. In our tests on 207 iodides, pooled over methods from PBE and r²SCAN to hybrids and G₀W₀, it took 0.2 eV off the gap in the median, and up to 0.5."]}, "notes": ["The DFT code calculated the crystal as relaxed in r²SCAN+rVV10, with no atom moved, in CAM-B3LYP, which has 19% exact exchange at short range and 65% at long range, with parameters fitted to molecules."], "values": {"band_gap_by_CAM-B3LYP_in_eV": 6.63}, "structure": {"cell": {"a": 10.089, "b": 11.576, "c": 14.145}, "sites": [["Cs", "4c", 0.0887, 0.25, 0.0505], ["Cs", "8d", 0.0521, 0.5107, 0.3224], ["Cu", "4c", 0.2118, 0.25, 0.4548], ["Cu", "4c", 0.2409, 0.25, 0.6268], ["I", "4c", 0.1593, 0.25, 0.7938], ["I", "4c", 0.2957, 0.25, 0.2841], ["I", "4c", 0.4615, 0.25, 0.0116], ["I", "8d", 0.1938, 0.5589, 0.0497]], "relaxed_in": "r²SCAN+rVV10", "starting_structure": "a measured one from the Crystallography Open Database"}, "notes_on_the_results": {"notes": ["Band gap (CAM-B3LYP): 6.63 eV, direct, at Γ. Spin–orbit coupling, which is left out, may narrow this gap. In our tests on 207 iodides, pooled over methods from PBE and r²SCAN to hybrids and G₀W₀, it took 0.2 eV off the gap in the median, and up to 0.5. r²SCAN+rVV10's own gap is 2.95 eV, and direct."]}, "run_times": {"this_calculation": ["CAM-B3LYP single point (40 atoms, 4 k-points): 8.0 min on 32 vCPUs (AMD EPYC)."]}}